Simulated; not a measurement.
{"formula": "MnVO4", "space_group": "Pc", "property": "refractive index and optical absorption", "method": {"name": "r²SCAN+U by independent particles, moved to HSE06's gap, without excitons, local fields, phonons or spin–orbit coupling", "program": "dft", "known_error": "We have no test on magnets, and in our tests on 54 other crystals with direct gaps over 1.2 eV, it missed the refractive index measured below the gap by 3% on average."}, "notes": ["HSE06 can hold up moments and open a false gap in a compound that is really a metal, as many with one d electron or a mixed valence are.", "The onsets share the error of HSE06's gap. In our tests on 44 magnetic insulators of 3d metals, HSE06 missed the measured gap, mostly an edge of absorption, by 0.7 eV on average, and was usually too wide.", "Coordinates of k are in the reciprocal axes of the conventional cell.", "The remaining notes are on the crystal's structure and ground state.", "In our tests on oxides, the gap in r²SCAN with a U missed measured ones by 0.5 eV on average, and was about as often too wide as too narrow.", "r²SCAN+U can choose the wrong magnetic order, or give one to a crystal that really has none.", "With a U, an order of the d orbitals can distort a crystal far more than it really does."], "caution": "Some of these results are doubtful; see the notes after them.", "structure": {"cell": {"a": 4.818, "b": 4.45, "c": 5.654, "beta": 93.32}, "sites": [["Mn", "2a", 0, 0.243, 0], ["V", "2a", 0.4967, 0.2454, 0.6546], ["O", "2a", 0.1894, 0.0238, 0.7176], ["O", "2a", 0.3381, 0.4908, 0.971], ["O", "2a", 0.6563, 0.0019, 0.9714], ["O", "2a", 0.8077, 0.4576, 0.7517]], "relaxed_in": "r²SCAN+U (U = 1.7 eV on Mn and 1 eV on V)", "starting_structure": "a calculated one from the Alexandria database"}, "values": {"refractive_index_at_long_wavelengths": 2.76, "electronic_permittivity": 7.62, "refractive_index_at_589_nm": 3.64, "refractive_index_at_589_nm_by_polarisation": {"at 20° from c": 3.23, "along b": 3.55, "at 24° from a": 4.09}, "birefringence_at_long_wavelengths": 0.379, "birefringence_at_589_nm": 0.861, "abbe_number": null, "onset_of_direct_absorption_at_1_per_μm_eV": 1.89, "onset_above_band_gap_eV": 0.14, "onset_of_direct_absorption_at_10_per_μm_eV": 2.13, "direct_absorption_at_589_nm_per_μm": 6.2, "efficiency_of_an_ideal_solar_cell_0.5_μm_thick_by_direct_absorption_percent": 22.3}, "ground_state": {"method": "r²SCAN+U", "program": "dft", "energy_above_hull_meV_per_atom": 43, "magnetic_order": "ferromagnetic"}, "notes_on_the_results": {"notes": ["Every transition is moved up by 1.15 eV, which makes the least direct gap 1.86 eV, as in HSE06. The band gap in HSE06 is 1.74 eV, and without phonons nothing is absorbed between the two.", "The transition across r²SCAN+U's least direct gap, at a point near k = (0.13, 0, −0.13), is weak: its Kane energy 2|p|²/m is 0.06 eV, as a mean over polarisations. The first transition at that point whose mean Kane energy is 1 eV or more lies 3.00 eV higher.", "Some polarisation reaches 1 per μm at 1.86 eV, and at 2.05 eV all of them do, a spread of 0.19 eV. The first polarisation lies along b and the last nearly perpendicular to the ab plane, 90° apart.", "Up to 9 eV, the mean ε₂, smoothed by 0.1 eV, has peaks of 5.9 at 2.4 eV and 7.9 at 5.5 eV.", "Light of 589 nm lies above the direct gap, so the index there is the real part of a complex one, which we haven't tested and which can change fast with the wavelength. The mean index doesn't rise from 656 nm to 486, where it is 3.25 and 2.61, so it has no Abbe number.", "Sunlight (AM1.5G) offers 21.2 mA/cm² above the band gap of 1.74 eV, of which a film 500 nm thick on a mirror, with no reflection at its front, absorbs 16.8 by direct transitions. With only the radiative loss of a perfect absorber with that gap, a film's efficiency would be 22.3%. That is as uncertain as the absorption near the edge.", "The shift exceeds the gap that it corrects, so the strength of the absorption near the edge is uncertain. Where that absorption is strong, the index is uncertain too, even at long wavelengths. In a magnet one shift for all transitions is crude, and those within an ion's own shell, which colour many such crystals, are missing.", "The remaining notes are on the crystal's structure and ground state.", "The crystal's relaxation began in space group Pnc2 with 12 atoms in the primitive cell, and didn't keep that symmetry.", "Another structure of this formula, one from the Materials Project in space group Imma, lies 38 meV per atom below the crystal.", "The gap depends on the magnetic order: on the k-points of the final runs in r²SCAN+U, an order with opposed spins at +17.0 meV per Mn has a gap about 0.5 eV wider than the given order's."]}, "run_times": {"this_property": ["HSE06 single point with band energies (12 atoms, 75 k-points, bands at 13 k-points, spin-polarised): 70 s on 16 vCPUs (Intel Xeon).", "r²SCAN+U single point with independent-particle optics (12 atoms, 300 k-points, 150-point k-mesh for the optics, 106 bands, k·p interpolation between the k-points, spin-polarised): 73 s on 16 vCPUs (Intel Xeon).", "r²SCAN+U single point with independent-particle optics (12 atoms, 300 k-points, 1 k-point for the optics, 36 empty bands, spin-polarised): 82 s on 16 vCPUs (Intel Xeon).", "Together these used 60 vCPU-minutes."]}}